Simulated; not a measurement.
{"formula": "Eu3InO", "space_group": "Pm-3m", "property": "dilute substitutional solute", "of": {"solute": "N", "on_the_site_of": "O"}, "method": {"name": "r²SCAN+rVV10 supercell, relaxed in a fixed cell and corrected for its strain", "program": "dft", "known_error": "In pure non-magnetic metals, plain r²SCAN missed 22 measured heats of solution by 0.13 eV on average and up to 0.5, 32 changes of volume by 0.6 Å³ and up to 3.8, with transition metals' the worst, and 18 bindings with a vacancy by 0.07 eV and up to 0.2, and all three heats at saturation were 0.3 to 0.7 eV too high; no compound was checked; no magnet was checked in this functional."}, "notes": ["One atom of N took the place of one of O in a ferromagnetic supercell of 50 atoms that repeats every 11.2 Å, and the atoms were relaxed in the fixed cell.", "The remaining notes are on the crystal's structure and ground state.", "r²SCAN puts Eu's filled 4f levels too high, which narrows the gap of a compound of divalent Eu or closes it, and its volume can be 5% too small. It also binds trivalent Eu too weakly, by about 0.6 eV for each Eu atom beyond its usual error, in our test against measurement."], "caution": "The crystal's structure or ground state is in some doubt; see the notes after the results.", "structure": {"cell": {"a": 4.996}, "sites": [["Eu", "3c", 0, 0.5, 0.5], ["In", "1a", 0, 0, 0], ["O", "1b", 0.5, 0.5, 0.5]], "relaxed_in": "r²SCAN+rVV10", "starting_structure": "a calculated one from the Materials Project"}, "values": {"replaces": "O", "heat_of_solution_from_its_element_eV": -2.82, "chemical_potential_of_the_replaced_atom_for_that_heat_from_its_element_eV": -6.32, "heat_of_solution_at_saturation_eV": 0.02, "change_of_volume_Å3_per_solute_atom": 2.9, "solute_moment_μB": -0.2}, "ground_state": {"method": "r²SCAN+rVV10", "program": "dft", "energy_above_hull_meV_per_atom": 0, "magnetic_order": "ferromagnetic", "kind_of_order_is_decided_in_this_method": false}, "notes_on_the_results": {"notes": ["Its heat of solution on O is −2.82 eV, counted from N₂ molecules, so dissolving it gives off heat. That is for the growth of the host that favours the solute most, with a chemical potential, counted from the element at 0 K, of −6.32 eV for O, in equilibrium with solid Eu₃In (structure by analogy). At saturation the heat on O is 0.02 eV, with chemical potentials, counted from the elements at 0 K, of −2.49 eV for N and −5.96 eV for O, in equilibrium with solid Eu₆In₂ON (structure by analogy). That heat depends on how stable solid Eu₆In₂ON really is, for which only a predicted structure was used. With little or no cost even then, it may dissolve far beyond the dilute limit, or form a compound that isn't listed. The other elements' sites weren't calculated, and may be cheaper.", "Relaxing moves the nearest atoms: 6 Eu by 0.03 Å inwards. The N stays on the site, and as nearest neighbours has 6 Eu at 2.47 Å. By the cell's stress and the host's bulk modulus, each atom of N would swell the crystal by 2.9 Å³, or 11% of a mean atom's volume. The N has a moment of 0.25 μB, against the host's. It changes the crystal's net moment by −0.17 μB.", "No site between the atoms was calculated. The cell was relaxed again after the N had been pushed 0.3 Å off its place, so that no symmetry could hold it. That gained no more than 0.02 eV. A lower form may still have been missed. Zero-point motion and the entropy of vibrations are left out.", "The remaining notes are on the crystal's structure and ground state.", "The magnetic order is undecided, since the lowest states are too close to rank with confidence.", "r²SCAN+rVV10 can choose the wrong magnetic order in a metal."]}, "run_times": {"this_property": ["Choice of a supercell: 2 s on 16 vCPUs (AMD EPYC).", "r²SCAN+rVV10 single point, 3 runs (5 atoms, 1,440 k-points, spin-polarised): 1.7 to 2.3 min each on 4 vCPUs (Intel Xeon), summing to 6.3 min.", "r²SCAN+rVV10 single point (50 atoms, 144 k-points, spin-polarised): 13 min on 16 vCPUs (Intel Xeon).", "r²SCAN+rVV10 relaxation in a fixed cell, 3 runs (50 atoms, 18 k-points, spin-polarised): from 3.4 min to 5.0 min (both of those: 5 steps) on 16 vCPUs (Intel Xeon), summing to 13 min.", "Together these used 7.4 vCPU-hours.", "Its runs, timed or not, include those on the perfect crystal, but not any shared ones behind its elements' energies and its competing phases."]}}